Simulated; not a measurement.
{"material": "amorphous C₄₀Si₃₈H₂₂ at 1.914 g/cm³", "family": "covalent amorphous films", "design": {"base": "Si", "second": "C", "second_percent": 40, "third": "H", "third_percent": 22, "fourth": null, "fourth_percent": 0, "packing": 79}, "nominal_atomic_percent": {"C": 40.0, "H": 22.0, "Si": 38.0}, "method": "One cell of this glass, which learned potentials quenched from the melt and DFT then relaxed. One cell's values scatter about the glass's. Springs hindered gas molecules from forming while it was hot, and where there is Si they also hinder any O from bonding to C or H. The density is an input. So fast a quench leaves far more dangling bonds than a real film has, and the composition may really crystallise or unmix. VASP then calculated the cells in r²SCAN+rVV10 at one k-point, without spin. A cell counts as relaxed if no force is over 0.15 eV/Å. A learned potential proposes how the ions follow a strain or a field, and directions in which it slides are pinned. That can leave one cell's modulus a fifth too high. The moduli are Voigt's averages, an upper bound. Neighbours are counted within 0.4 Å of the sum of their covalent radii but not across four-membered rings, and their means are over the atoms other than hydrogen. The mean bond length averages each kind of bond's median, and leaves out bonds to hydrogen. The formation energy is from the elements' crystals and molecules, whose runs had their own cutoff and k-meshes, with no correction. The electrons' responses are plain r²SCAN's. The spectrum is of independent electrons on a finer mesh, with the empty bands raised by HSE06's shift. The index is at 633 nm, from ε∞ in a finite field, with that spectrum's dispersion. A defect's absorption can pull a cell's index below √ε∞.", "check_against_measurements": {"summary": "Against measurements on deposited films, at their measured densities, this method's mean error, and its root-mean-square error in a change, were: Young's modulus 15% high and 31% (9 cases, and 4 with no value); index 31% high and 76% (10 cases, and 7 with no value); dielectric constant κ 4% low and 23% (13 cases, and 1 with no value). Over amorphous materials of all sorts, they were 1% high and 2% for 50 bond lengths, and 1% high and 13% for 53 coordination numbers. The index did no better than predicting no change. No formation energy or thermal conductivity was compared.", "properties": {"Young's modulus": {"bar": "missed, with an error in a change of 31%, against a bar of 22% and 143% for predicting no change", "least_change_taken_as_resolved": "37%"}, "dielectric constant κ": {"bar": "missed, with an error in a change of 23%, against a bar of 15% and 40% for predicting no change", "least_change_taken_as_resolved": "27%"}, "mean bond length": {"bar": "missed, with an error in a change of 2.7% among films, against a bar of 2% and 22% for predicting no change", "least_change_taken_as_resolved": "4%"}, "mean coordination number": {"bar": "missed, with an error in a change of 13% (15% among films), against a bar of 10% and 69% for predicting no change", "least_change_taken_as_resolved": "17%"}}, "failed": {"refractive index": "an error in a change of 76%, against a bar of 3.5% and 18% for predicting no change"}}, "atoms_in_the_cell": {"C": 47, "H": 26, "Si": 45}, "density_g_per_cm3": 1.914, "youngs_modulus_gpa": 111.298, "mean_coordination": 3.902, "mean_bond_length_angstrom": 1.921, "formation_energy_ev_per_atom": 0.184, "pressure_gpa": -6.979, "bulk_modulus_gpa": 52.225, "shear_modulus_gpa": 48.61, "failures": [], "structure_from_the_learned_potential": {"cubic_cell_side_angstrom": 11.718, "positions_angstrom": {"C": [[2.23, 6.001, 9.891], [0.914, 3.0, 3.226], [2.454, 2.955, 0.239], [4.139, 10.162, 0.867], [1.115, 4.505, 3.89], [11.203, 6.684, 10.174], [3.886, 9.944, 9.692], [0.74, 5.729, 7.509], [9.542, 9.402, 9.56], [4.933, 0.995, 11.213], [9.678, 7.163, 7.362], [0.805, 10.804, 1.624], [2.048, 0.155, 11.107], [0.207, 3.556, 9.666], [3.2, 5.69, 1.302], [1.336, 7.681, 2.511], [3.126, 2.246, 9.044], [0.548, 8.551, 8.535], [9.914, 3.81, 3.461], [0.623, 8.496, 5.722], [0.049, 11.679, 4.831], [10.558, 6.815, 4.316], [6.717, 10.096, 10.901], [3.367, 7.417, 7.583], [10.048, 0.154, 7.487], [0.727, 10.09, 8.411], [9.109, 10.497, 1.162], [1.86, 4.652, 7.259], [8.065, 5.205, 8.963], [10.755, 8.349, 0.722], [5.529, 3.073, 1.053], [6.697, 8.094, 8.929], [11.238, 2.138, 0.522], [0.096, 4.976, 1.043], [10.508, 2.812, 9.299], [9.795, 9.608, 4.941], [6.533, 0.025, 2.019], [10.761, 11.59, 10.647], [1.748, 8.866, 11.236], [8.66, 0.921, 4.799], [10.995, 2.587, 5.913], [8.054, 1.386, 11.523], [3.408, 0.919, 2.214], [9.6, 11.52, 2.223], [4.589, 7.487, 10.758], [2.341, 2.26, 5.472], [10.541, 9.399, 3.616]], "H": [[2.36, 7.938, 2.811], [7.047, 6.522, 6.691], [9.001, 0.334, 7.782], [6.205, 3.601, 1.734], [7.479, 10.748, 8.236], [9.701, 6.858, 3.636], [3.642, 4.739, 5.15], [9.025, 4.331, 3.086], [8.465, 7.921, 2.339], [3.983, 2.906, 8.884], [3.322, 1.369, 8.416], [9.294, 6.031, 0.386], [3.047, 1.848, 4.741], [0.758, 1.858, 7.851], [7.318, 4.927, 9.701], [4.471, 4.996, 8.478], [6.283, 8.974, 2.123], [4.798, 10.141, 3.587], [7.297, 7.356, 0.003], [2.407, 10.675, 6.049], [3.907, 7.44, 6.629], [8.395, 3.47, 5.653], [6.362, 3.117, 9.987], [7.806, 0.939, 5.487], [8.275, 1.804, 0.805], [2.653, 1.854, 6.435]], "Si": [[5.061, 1.247, 1.48], [4.545, 8.296, 8.933], [0.967, 10.315, 6.127], [10.487, 7.901, 8.898], [10.063, 9.9, 11.347], [2.658, 11.316, 1.242], [3.799, 3.962, 1.138], [1.512, 5.738, 2.163], [10.632, 5.454, 6.932], [8.16, 0.317, 3.103], [5.006, 10.897, 10.885], [10.24, 8.046, 5.793], [11.305, 11.019, 3.067], [3.578, 8.939, 11.356], [11.17, 3.376, 2.072], [6.323, 2.25, 11.182], [7.578, 11.276, 0.448], [0.487, 5.385, 9.368], [3.139, 1.618, 10.841], [10.813, 1.885, 7.56], [9.938, 1.599, 10.891], [11.02, 5.015, 4.55], [10.708, 6.447, 0.216], [3.173, 5.687, 8.27], [9.445, 2.695, 4.935], [6.395, 8.089, 10.812], [9.562, 8.887, 2.073], [0.612, 1.827, 4.865], [10.755, 10.824, 8.924], [7.798, 6.744, 7.954], [0.764, 8.919, 1.116], [3.386, 6.202, 11.344], [2.458, 2.447, 2.187], [9.489, 4.286, 8.582], [0.168, 8.066, 3.931], [5.42, 10.176, 2.245], [2.05, 10.422, 9.887], [1.593, 3.11, 8.435], [0.353, 0.362, 0.166], [2.304, 4.144, 5.416], [0.701, 3.502, 11.553], [1.129, 7.635, 10.062], [9.998, 11.382, 5.56], [1.368, 7.577, 7.184], [7.659, 9.692, 9.265]]}}, "structure_relaxed_by_dft": {"cubic_cell_side_angstrom": 11.718, "positions_angstrom": {"C": [[2.211, 5.991, 9.894], [0.916, 2.998, 3.225], [2.462, 2.955, 0.224], [4.152, 10.147, 0.857], [1.123, 4.506, 3.897], [11.189, 6.691, 10.165], [3.885, 9.93, 9.69], [0.731, 5.73, 7.499], [9.531, 9.414, 9.558], [4.938, 0.994, 11.219], [9.652, 7.17, 7.357], [0.801, 10.814, 1.615], [2.053, 0.157, 11.11], [0.203, 3.549, 9.663], [3.223, 5.726, 1.325], [1.335, 7.691, 2.493], [3.131, 2.216, 9.026], [0.54, 8.556, 8.523], [9.906, 3.818, 3.45], [0.588, 8.488, 5.73], [0.036, 11.703, 4.839], [10.574, 6.793, 4.322], [6.726, 10.089, 10.919], [3.358, 7.41, 7.566], [10.045, 0.189, 7.485], [0.717, 10.109, 8.372], [9.133, 10.532, 1.202], [1.862, 4.629, 7.263], [8.033, 5.222, 8.95], [10.745, 8.339, 0.716], [5.561, 3.064, 1.055], [6.68, 8.117, 8.913], [11.236, 2.133, 0.531], [0.105, 4.967, 1.038], [10.497, 2.802, 9.303], [9.837, 9.63, 4.903], [6.528, 0.005, 2.035], [10.769, 11.586, 10.641], [1.736, 8.874, 11.221], [8.629, 0.959, 4.828], [10.992, 2.631, 5.912], [8.056, 1.377, 11.518], [3.411, 0.905, 2.231], [9.594, 11.537, 2.272], [4.591, 7.462, 10.725], [2.348, 2.246, 5.476], [10.59, 9.401, 3.617]], "H": [[2.36, 7.959, 2.799], [7.001, 6.525, 6.676], [9.003, 0.407, 7.793], [6.24, 3.581, 1.746], [7.485, 10.8, 8.249], [9.712, 6.822, 3.64], [3.665, 4.741, 5.162], [9.034, 4.375, 3.084], [8.471, 7.957, 2.375], [3.997, 2.868, 8.85], [3.305, 1.322, 8.408], [9.302, 6.007, 0.396], [3.038, 1.808, 4.74], [0.768, 1.786, 7.862], [7.278, 4.949, 9.684], [4.477, 4.992, 8.507], [6.31, 8.944, 2.101], [4.808, 10.075, 3.589], [7.307, 7.327, 11.71], [2.43, 10.616, 5.98], [3.909, 7.408, 6.613], [8.39, 3.536, 5.652], [6.381, 3.106, 9.959], [7.787, 1.002, 5.533], [8.264, 1.801, 0.805], [2.657, 1.85, 6.446]], "Si": [[5.056, 1.235, 1.478], [4.546, 8.295, 8.919], [0.981, 10.323, 6.159], [10.475, 7.907, 8.893], [10.07, 9.926, 11.351], [2.676, 11.316, 1.227], [3.811, 3.964, 1.187], [1.525, 5.737, 2.16], [10.62, 5.439, 6.946], [8.113, 0.296, 3.143], [5.002, 10.893, 10.892], [10.279, 8.032, 5.805], [11.312, 11.054, 3.058], [3.576, 8.922, 11.35], [11.173, 3.382, 2.073], [6.328, 2.257, 11.178], [7.576, 11.284, 0.468], [0.469, 5.384, 9.359], [3.147, 1.623, 10.837], [10.834, 1.907, 7.567], [9.936, 1.594, 10.902], [11.031, 4.99, 4.558], [10.721, 6.43, 0.218], [3.172, 5.678, 8.278], [9.419, 2.728, 4.926], [6.401, 8.089, 10.815], [9.588, 8.892, 2.064], [0.615, 1.845, 4.858], [10.74, 10.834, 8.914], [7.765, 6.765, 7.933], [0.761, 8.93, 1.108], [3.369, 6.209, 11.344], [2.479, 2.464, 2.187], [9.474, 4.296, 8.636], [0.176, 8.047, 3.916], [5.424, 10.135, 2.241], [2.046, 10.42, 9.899], [1.597, 3.097, 8.443], [0.363, 0.374, 0.161], [2.324, 4.137, 5.418], [0.726, 3.488, 11.557], [1.121, 7.633, 10.054], [9.964, 11.464, 5.554], [1.365, 7.561, 7.186], [7.645, 9.718, 9.265]]}}, "run_times": ["melt and quenches on learned NEPs in LAMMPS, and an anneal on PET-MAD-S 1.6, 6 runs (118 to 119 atoms): 2,684 to 7,940 s each on 4 vCPUs (AMD EPYC, Intel Xeon).", "r²SCAN+rVV10 relaxation in VASP, 6 runs (118 to 119 atoms): 755 to 1,338 s each on 16 vCPUs (AMD EPYC).", "r²SCAN response to a field in VASP, 3 runs (118 atoms): 1,147 to 2,226 s each on 16 vCPUs (AMD EPYC).", "r²SCAN response to a field in VASP (again, by damped steps, as the Born charges had missed their sum rule), 3 runs (118 atoms): 2,892 to 3,806 s each on 16 vCPUs (AMD EPYC, Intel Xeon).", "r²SCAN+rVV10 force constants in VASP, 3 runs (118 atoms): 438 to 1,212 s each on 16 vCPUs (AMD EPYC, Intel Xeon).", "r²SCAN+rVV10 elastic constants in VASP, 6 runs (118 to 119 atoms): 1,016 to 5,259 s each on 16 vCPUs (AMD EPYC, Intel Xeon).", "HSE06 levels in VASP, 4 runs (118 to 119 atoms): 101 to 155 s each on 16 vCPUs (AMD EPYC, Intel Xeon).", "r²SCAN optical spectrum in VASP, 4 runs (118 to 119 atoms): 497 to 925 s each on 16 vCPUs (AMD EPYC).", "r²SCAN response to a field in VASP, with no result: 109 s on 16 vCPUs (AMD EPYC)."]}